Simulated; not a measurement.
{"formula": "Ti5Rh6In", "space_group": "P2/m", "property": "orbital make-up of the electronic states", "method": {"name": "r²SCAN, with Löwdin's projections of the states", "program": "our DFT code", "known_error": "In our tests on 61 crystals, our DFT code and VASP agreed within 0.05 eV on a centre and 1 point on a share nine times in ten, but another choice of orbitals often changes a share by 10 to 60% of itself, and typically moves a centre by 0.1 eV, or by 0.3 for an early metal's d and 0.7 for a metal's p."}, "notes": ["Our DFT code projects the states on free atoms' orbitals, made orthogonal by Löwdin's method, and our own script averages over energy, so counts and shares are approximate.", "A shell's centre is the mean energy of the middle 80% of its filled states, over all its element's atoms, and its marks are the means around their 10% and 90% points. Its count includes its share of the bonds, so a formally empty shell has one too.", "Energies are from the Fermi level, and states are counted down to −12 eV, or −17 for Ti 3d, In 5s and In 5p. A shell may have gaps between its marks, so its centre is a mean and needn't be a level. Weight in a distant band can pull a mark far out, and the centre too.", "Densities of states are of both spins, and are converged to about 5%, except beside narrow peaks and in dips. Those at the Fermi level are averaged over about 0.1 eV, so beside a steep edge they take in its tail.", "The rest of the states lies in shells that aren't named, such as most elements' outer s, or in no orbital, as between the atoms. Most metals' empty p shells aren't projected on, so their neighbours' counts and shares take in part of that weight.", "These states are calculated without spin–orbit coupling, which would split In 5p.", "The remaining notes are on the crystal's structure and ground state.", "r²SCAN can give a metal moments that are too large, or that the real one lacks, and can choose the wrong order."], "values": {"filled_shells": {"Ti 3d": {"electrons_per_atom": 2.7, "centre_eV": -2.66, "lower_mark_eV": -4.8, "upper_mark_eV": -0.4}, "Rh 4d": {"electrons_per_atom": 8.3, "centre_eV": -3.32, "lower_mark_eV": -4.8, "upper_mark_eV": -1.7}, "In 5s": {"electrons_per_atom": 1.1, "centre_eV": -6.99, "lower_mark_eV": -8.4, "upper_mark_eV": -2.1}, "In 5p": {"electrons_per_atom": 2.5, "centre_eV": -3.65, "lower_mark_eV": -5.8, "upper_mark_eV": -0.7}}, "states_at_the_fermi_level_per_eV_per_atom": 0.48, "mean_states_per_eV_per_atom_in_ranges_from_the_fermi_level": {"−1.5 to 0 eV": 0.51, "−0.3 to 0 eV": 0.56, "0 to 0.3 eV": 0.86, "0 to 1.5 eV": 1.36}, "shares_at_the_fermi_level_percent": {"Ti 3d": 56, "Rh 4d": 30, "In 5p": 4, "the rest": 10}, "states_at_the_fermi_level_per_eV_per_atom_of_its_element": {"Ti 3d": 0.65, "Rh 4d": 0.29, "In 5s": 0.024, "In 5p": 0.23}}, "structure": {"cell": {"a": 4.517, "b": 5.956, "c": 6.824, "beta": 100.81}, "sites": [["Ti", "1a", 0, 0, 0], ["Ti", "2m", 0.3121, 0, 0.6739], ["Ti", "2n", 0.3181, 0.5, 0.6727], ["Rh", "2j", 0.5, 0.2415, 0], ["Rh", "4o", 0.2002, 0.249, 0.3533], ["In", "1b", 0, 0.5, 0]], "relaxed_in": "r²SCAN", "starting_structure": "a calculated one from the Alexandria database"}, "ground_state": {"method": "r²SCAN", "program": "our DFT code", "energy_above_hull_meV_per_atom": 14, "magnetic_order": "antiferromagnetic"}, "notes_on_the_results": {"notes": ["Within 1.5 eV of the Fermi level the density of states, per eV and atom and averaged over about 0.1 eV, is highest (1.65) at +1.25 eV. Within 1.5 eV of the Fermi level it is lowest (0.44) at −0.70 eV."]}, "run_times": {"this_property": ["Our DFT code, r²SCAN single point with density of states (24 atoms, 144 k-points, 825-point k-mesh for the density of states, spin-polarised): 9.4 min on 16 vCPUs (Intel Xeon)."]}}